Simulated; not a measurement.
{"formula": "PbBiSbO6", "space_group": "P-31c", "property": "Bader charges", "method": {"name": "r²SCAN, with Bader's analysis of the density", "program": "our DFT code", "known_error": "In our tests on over 100 crystals, our DFT code's and VASP's mean charges of an element differed by 0.01 e in the median, and by about 0.3 e at most, in perchlorates, where our DFT code's match a calculation with all the electrons."}, "notes": ["A Bader charge is not an oxidation state: in a salt it's usually smaller, and in an alloy it also counts how the atoms share the space.", "Our own script averages the atoms' charges, and gives any maximum of the density on a bond between two like atoms of a non-metal or metalloid to those atoms.", "The values leave out spin–orbit coupling.", "The remaining notes are on the crystal's structure and ground state.", "The gap in r²SCAN is typically 20 to 30% too narrow, by our tests.", "With spin–orbit coupling a gap in r²SCAN is usually too narrow, so it needn't be nearer the real one than the gap without."], "values": {"mean_charges_e": {"Pb": 2.16, "Bi": 2.1, "Sb": 3.03, "O": -1.21}, "mean_basin_volumes_Å3": {"Pb": 14.0, "Bi": 18.3, "Sb": 9.1, "O": 14.5}}, "structure": {"cell": {"a": 5.491, "c": 9.83}, "sites": [["Pb", "2c", "1/3", "2/3", 0.25], ["Bi", "2b", 0, 0, 0], ["Sb", "2d", "2/3", "1/3", 0.25], ["O", "12i", 0.0243, 0.3716, 0.6368]], "relaxed_in": "r²SCAN", "starting_structure": "a calculated one from the Alexandria database"}, "ground_state": {"method": "r²SCAN", "program": "our DFT code", "energy_above_hull_meV_per_atom": 37, "magnetic_order": "none"}, "run_times": {"this_property": ["Our DFT code, r²SCAN single point with Bader charges (18 atoms, 196 k-points): 27 s on 4 vCPUs (Intel Xeon)."]}}